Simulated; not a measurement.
{"formula": "TiTeS", "space_group": "P2_1/m", "property": "plasma frequency and Fermi velocity", "method": {"name": "r²SCAN+rVV10", "program": "The DFT code and BoltzTraP2 26.3.1", "known_error": "In our tests on 28 metals, its plasma frequencies missed the measured ones by 13% in the median and were mostly too high, most of all in the magnets Fe and FeSn, at 1.7 and 2.6 times the measured."}, "notes": ["BoltzTraP2 interpolated the bands from 1007 irreducible k-points. The sums over the Fermi surface are at 300 K, without spin–orbit coupling. The plasma frequency is Drude's, unscreened. All electrons are taken to have one mean free path λ, which isn't calculated. Correlations that make electrons heavier are left out."], "caution": "The crystal's structure or ground state is in some doubt; see the notes after the results.", "values": {"plasma_frequency_eV": 1.77, "rms_fermi_velocity_1e5_m_per_s": 3.6, "resistivity_times_mean_free_path_1e-16_ohm_m2": 63.5, "lowest_plasma_frequency_eV": 0.68, "highest_plasma_frequency_eV": 2.32, "resistivity_times_mean_free_path_along_best_axis_1e-16_ohm_m2": 44.5, "resistivity_times_mean_free_path_along_worst_axis_1e-16_ohm_m2": 221}, "structure": {"cell": {"a": 6.245, "b": 3.563, "c": 6.603, "beta": 96.22}, "sites": [["Ti", "2e", 0.229, 0.25, 0.0037], ["Te", "2e", 0.6098, 0.25, 0.2674], ["S", "2e", 0.8894, 0.25, 0.7933]], "relaxed_in": "r²SCAN+rVV10", "starting_structure": "a calculated one from the Open Quantum Materials Database"}, "ground_state": {"method": "r²SCAN+rVV10", "program": "dft", "energy_above_hull_meV_per_atom": 31, "magnetic_order": "none"}, "notes_on_the_results": {"notes": ["The plasma frequency is 2.32 eV along b, 1.89 at 3° from a and 0.68 at 3° from the normal to the ab plane, with a root mean square of 1.77. On their own k-mesh, these sums have 0.23 states per eV and atom at the Fermi level.", "The resistivity times λ is 44.5 × 10⁻¹⁶ Ω m² along b, 49.4 normal to the bc plane and 221 along c, with a harmonic mean of 63.5.", "The remaining notes are on the crystal's structure and ground state.", "Another structure of this formula, one from the Materials Project in space group P3m1, lies 15 meV per atom below the crystal."]}, "run_times": {"this_property": ["r²SCAN+rVV10 single point with band energies, 5 runs (6 atoms, 294 k-points): from 6 s (bands at 145 k-points) to 13 s (bands at 1,007 k-points) on 16 vCPUs (Intel Xeon), summing to 41 s.", "BoltzTraP2, band interpolation and Boltzmann transport, 3 runs (6 atoms, 5 bands): from 3 s (145 irreducible k-points) to 5 s (1,007 irreducible k-points) on 4 vCPUs (AMD EPYC), summing to 11 s.", "Together these used 12 vCPU-minutes."]}}